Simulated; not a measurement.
{"formula": "AgAlSiS4", "space_group": "I-4", "property": "elastic stiffness", "method": {"name": "r²SCAN, from the stresses under strains of about 1% with the atoms relaxed, at 0 K", "program": "dft", "known_error": "In our tests of r²SCAN on semiconductors and insulators without moments, the bulk modulus was typically 6% from the measured one (167 crystals), and the shear modulus 4%, mostly too high (57)."}, "notes": ["The constants are the independent ones, in Voigt's notation, with x along a and y in the plane of a and b.", "The first three moduli are a polycrystal's, as Hill's means of Reuss's and Voigt's bounds, and they give the sound speeds and the Debye temperature. The hydrostatic bulk modulus is a single crystal's, in the limit of zero pressure. The minimum conductivity is Cahill's estimate of what vibrations alone would carry in the same solid fully disordered, at high temperature, and isn't the crystal's.", "An elastically stable crystal can still have unstable vibrations.", "The remaining notes are on the crystal's structure and ground state.", "r²SCAN puts Cu's and Ag's filled d levels too high, so such a compound's gap is typically 0.6 to 1.1 eV too narrow, and can close."], "values": {"bulk_modulus_GPa": 44.2, "shear_modulus_GPa": 19.6, "young_modulus_GPa": 51.2, "poisson_ratio": 0.31, "elastically_stable": true, "elastic_constants_GPa": {"C11": 65.6, "C12": 23.3, "C13": 40.2, "C33": 62.5, "C44": 27.1, "C66": 22.6, "C16": -1.6}, "density_g_per_cm3": 3.12, "hydrostatic_bulk_modulus_GPa": 43.8, "bulk_modulus_bounds_GPa": [43.8, 44.6], "shear_modulus_bounds_GPa": [17.8, 21.4], "universal_anisotropy_index": 1.0, "bulk_over_shear_modulus": 2.26, "young_moduli_along_x_y_z_GPa": [39.5, 39.5, 26.1], "linear_compressibilities_along_x_y_z_per_TPa": [9.59, 9.59, 3.66], "longitudinal_sound_speed_km_per_s": 4.74, "transverse_sound_speed_km_per_s": 2.5, "mean_sound_speed_km_per_s": 2.8, "debye_temperature_K": 297, "minimum_lattice_thermal_conductivity_W_per_m_K": 0.69}, "structure": {"cell": {"a": 5.735, "c": 9.417}, "sites": [["Ag", "2a", 0, 0, 0], ["Al", "2b", 0, 0, 0.5], ["Si", "2c", 0, 0.5, 0.25], ["S", "8g", 0.2056, 0.2528, 0.364]], "relaxed_in": "r²SCAN", "starting_structure": "a calculated one from the Alexandria database"}, "ground_state": {"method": "r²SCAN", "program": "dft", "energy_above_hull_meV_per_atom": 7, "magnetic_order": "none"}, "run_times": {"this_property": ["r²SCAN relaxation in a fixed cell for the elastic constants, 3 runs (7 atoms, 5×5×5 k-mesh): from 30 s (5 steps) to 46 s (2 steps) on 4 vCPUs (AMD EPYC), summing to 1.9 min.", "r²SCAN relaxation in a fixed cell for the elastic constants, 2 runs (7 atoms, 5×5×5 k-mesh, 6 steps): 16 to 18 s each on 16 vCPUs (AMD EPYC).", "Together these used 17 vCPU-minutes."]}}